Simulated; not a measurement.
{"formula": "Ni3Rh2Te8", "space_group": "C2/m", "property": "Bader charges", "method": {"name": "r²SCAN, with Bader's analysis of the density", "program": "our DFT code", "known_error": "In our tests on over 100 crystals, our DFT code's and VASP's mean charges of an element differed by 0.01 e in the median, and by about 0.3 e at most, in perchlorates, where our DFT code's match a calculation with all the electrons."}, "notes": ["Sites are numbered by element in the order of the structure's list, and are given only where an element's atoms differ by 0.05 e or more.", "A Bader charge is not an oxidation state: in a salt it's usually smaller, and in an alloy it also counts how the atoms share the space.", "Our own script averages the atoms' charges, and gives any maximum of the density on a bond between two like atoms of a non-metal or metalloid to those atoms.", "Electrons between the atoms, as in an electride, count as an atom's unless the density has a maximum there.", "The values leave out spin–orbit coupling."], "caution": "The crystal's structure or ground state is in some doubt; see the notes after the results.", "structure": {"cell": {"a": 11.015, "b": 7.945, "c": 6.644, "beta": 90.64}, "sites": [["Ni", "2a", 0, 0, 0], ["Ni", "4h", 0, 0.2528, 0.5], ["Rh", "4i", 0.2634, 0, 0.9776], ["Te", "4i", 0.1208, 0, 0.3395], ["Te", "4i", 0.3695, 0, 0.6296], ["Te", "8j", 0.1192, 0.246, 0.8427]], "relaxed_in": "r²SCAN", "starting_structure": "a calculated one from the Alexandria database"}, "values": {"mean_charges_e": {"Ni": 0.12, "Rh": -0.19, "Te": 0.0}, "charges_of_unlike_sites_e": {"Te1": -0.06, "Te2": -0.02, "Te3": 0.04}, "mean_basin_volumes_Å3": {"Ni": 12.4, "Rh": 17.9, "Te": 27.2}}, "ground_state": {"method": "r²SCAN", "program": "our DFT code", "energy_above_hull_meV_per_atom": 77, "magnetic_order": "antiferromagnetic", "kind_of_order_is_decided_in_this_method": false}, "notes_on_the_results": {"notes": ["The remaining notes are on the crystal's structure and ground state.", "The magnetic order is undecided, since the lowest states are too close to rank with confidence. Only some starts reach its moments, and DFT often gives such a metal moments that the real one lacks, so this one's may not be real."]}, "run_times": {"this_property": ["Our DFT code, r²SCAN single point with Bader charges (26 atoms, 192 k-points, spin-polarised): 4.3 min on 16 vCPUs (AMD EPYC)."]}}